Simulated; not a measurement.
{"material": "amorphous Si₅₁H₃₁N₁₈ at 1.991 g/cm³", "family": "covalent amorphous films", "design": {"base": "Si", "second": "N", "second_percent": 18, "third": "H", "third_percent": 31, "fourth": null, "fourth_percent": 0, "packing": 85}, "nominal_atomic_percent": {"H": 31.0, "N": 18.0, "Si": 51.0}, "method": "One cell of this glass, which learned potentials quenched from the melt and DFT then relaxed. One cell's values scatter about the glass's. Springs hindered gas molecules from forming while it was hot, and where there is Si they also hinder any O from bonding to C or H. The density is an input. So fast a quench leaves far more dangling bonds than a real film has, and the composition may really crystallise or unmix. VASP then calculated the cells in r²SCAN+rVV10 at one k-point, without spin. A cell counts as relaxed if no force is over 0.15 eV/Å. A learned potential proposes how the ions follow a strain or a field, and directions in which it slides are pinned. That can leave one cell's modulus a fifth too high. The moduli are Voigt's averages, an upper bound. Neighbours are counted within 0.4 Å of the sum of their covalent radii but not across four-membered rings, and their means are over the atoms other than hydrogen. The mean bond length averages each kind of bond's median, and leaves out bonds to hydrogen. The formation energy is from the elements' crystals and molecules, whose runs had their own cutoff and k-meshes, with no correction. The electrons' responses are plain r²SCAN's. The spectrum is of independent electrons on a finer mesh, with the empty bands raised by HSE06's shift. The index is at 633 nm, from ε∞ in a finite field, with that spectrum's dispersion. A defect's absorption can pull a cell's index below √ε∞.", "check_against_measurements": {"summary": "Against measurements on deposited films, at their measured densities, this method's mean error, and its root-mean-square error in a change, were: Young's modulus 15% high and 31% (9 cases, and 4 with no value); index 31% high and 76% (10 cases, and 7 with no value); dielectric constant κ 4% low and 23% (13 cases, and 1 with no value). Over amorphous materials of all sorts, they were 1% high and 2% for 50 bond lengths, and 1% high and 13% for 53 coordination numbers. The index did no better than predicting no change. No formation energy or thermal conductivity was compared.", "properties": {"Young's modulus": {"bar": "missed, with an error in a change of 31%, against a bar of 22% and 143% for predicting no change", "least_change_taken_as_resolved": "37%"}, "dielectric constant κ": {"bar": "missed, with an error in a change of 23%, against a bar of 15% and 40% for predicting no change", "least_change_taken_as_resolved": "27%"}, "mean bond length": {"bar": "missed, with an error in a change of 2.7% among films, against a bar of 2% and 22% for predicting no change", "least_change_taken_as_resolved": "4%"}, "mean coordination number": {"bar": "missed, with an error in a change of 13% (15% among films), against a bar of 10% and 69% for predicting no change", "least_change_taken_as_resolved": "17%"}}, "failed": {"refractive index": "an error in a change of 76%, against a bar of 3.5% and 18% for predicting no change"}}, "atoms_in_the_cell": {"H": 41, "N": 23, "Si": 66}, "density_g_per_cm3": 1.991, "youngs_modulus_gpa": 76.021, "mean_coordination": 3.719, "mean_bond_length_angstrom": 2.072, "formation_energy_ev_per_atom": -0.204, "pressure_gpa": -1.077, "bulk_modulus_gpa": 52.248, "shear_modulus_gpa": 30.227, "failures": [], "structure_from_the_learned_potential": {"cubic_cell_side_angstrom": 12.274, "positions_angstrom": {"H": [[3.15, 3.697, 1.144], [7.52, 4.529, 6.514], [8.031, 2.73, 4.937], [10.16, 2.248, 3.974], [1.12, 6.917, 7.921], [0.919, 9.894, 5.343], [5.514, 5.399, 10.613], [2.127, 7.498, 1.01], [11.369, 9.723, 7.156], [2.542, 2.871, 8.012], [3.351, 0.531, 1.076], [0.356, 2.073, 6.913], [9.156, 4.995, 4.725], [1.77, 0.595, 5.065], [0.363, 1.883, 11.489], [7.131, 8.829, 9.699], [6.02, 11.466, 2.618], [4.379, 10.223, 1.839], [7.736, 8.952, 7.365], [3.068, 9.156, 3.564], [9.972, 12.121, 11.995], [1.332, 2.031, 1.518], [10.883, 12.165, 3.919], [7.086, 0.218, 10.125], [3.053, 5.351, 8.732], [3.855, 8.05, 9.054], [8.344, 8.333, 11.682], [9.621, 5.835, 6.604], [9.915, 6.61, 11.755], [1.161, 11.08, 6.855], [7.154, 11.224, 12.102], [9.325, 9.252, 8.856], [11.026, 10.327, 11.05], [5.588, 10.09, 9.744], [3.177, 11.742, 6.437], [9.127, 10.918, 7.456], [6.837, 6.688, 7.185], [4.522, 2.948, 9.361], [8.684, 4.881, 11.198], [3.053, 11.531, 3.41], [11.045, 3.412, 11.802]], "N": [[8.93, 1.161, 8.309], [0.12, 4.581, 7.378], [2.967, 2.008, 11.203], [3.588, 9.381, 11.306], [4.779, 12.019, 11.282], [0.93, 8.938, 11.541], [1.233, 0.962, 9.24], [2.098, 11.617, 11.326], [1.81, 10.167, 1.48], [11.279, 2.623, 8.943], [9.14, 0.478, 5.655], [8.693, 3.824, 8.932], [8.699, 6.789, 9.513], [6.782, 1.573, 0.059], [3.369, 11.137, 8.961], [11.315, 0.003, 7.644], [11.269, 7.975, 9.934], [10.215, 2.91, 6.495], [1.234, 3.899, 9.99], [2.484, 6.629, 10.84], [0.568, 10.443, 9.228], [10.961, 5.255, 9.84], [0.048, 6.378, 12.199]], "Si": [[6.749, 8.081, 6.691], [6.323, 3.174, 11.639], [10.396, 8.295, 4.703], [5.044, 6.273, 1.315], [1.803, 11.612, 9.607], [3.759, 7.078, 5.266], [7.26, 4.929, 0.618], [0.005, 2.127, 2.2], [9.633, 12.274, 7.236], [10.447, 7.07, 6.692], [11.42, 12.247, 2.534], [0.714, 3.318, 4.077], [8.71, 9.822, 4.054], [3.358, 4.813, 2.122], [4.102, 11.05, 7.36], [6.59, 8.816, 4.492], [5.66, 6.712, 11.34], [2.45, 1.9, 4.81], [7.617, 7.717, 10.544], [9.35, 2.126, 5.194], [1.467, 6.925, 4.801], [6.498, 5.302, 3.066], [4.114, 3.275, 10.788], [9.547, 11.894, 1.137], [12.025, 9.442, 10.422], [9.942, 9.619, 1.943], [5.277, 7.275, 3.41], [9.711, 2.694, 8.191], [1.252, 5.386, 3.052], [11.864, 3.412, 6.219], [3.123, 10.288, 2.613], [3.273, 2.886, 6.733], [11.757, 5.802, 1.498], [1.419, 7.333, 12.002], [10.068, 7.165, 2.587], [4.759, 4.017, 3.847], [4.31, 4.878, 6.018], [12.239, 10.79, 7.654], [4.347, 10.617, 10.32], [0.344, 8.968, 4.34], [9.904, 7.889, 8.816], [12.18, 1.326, 8.266], [6.23, 4.053, 7.083], [8.786, 3.528, 1.755], [7.852, 1.35, 1.497], [1.406, 2.221, 10.522], [4.758, 1.742, 4.127], [0.204, 10.148, 2.301], [3.313, 0.478, 11.882], [7.245, 1.073, 8.664], [6.537, 0.444, 3.245], [2.122, 10.033, 12.066], [8.779, 5.281, 3.31], [2.629, 5.011, 10.117], [11.159, 6.578, 10.967], [4.731, 9.04, 6.222], [0.362, 6.254, 6.822], [10.949, 3.627, 0.993], [5.401, 1.964, 6.36], [9.223, 5.161, 9.85], [7.797, 11.791, 5.066], [6.983, 3.355, 9.253], [12.069, 4.184, 9.077], [6.191, 12.124, 6.988], [3.778, 7.798, 10.525], [6.412, 0.104, 11.561]]}}, "structure_relaxed_by_dft": {"cubic_cell_side_angstrom": 12.274, "positions_angstrom": {"H": [[3.211, 3.878, 1.103], [7.523, 4.513, 6.549], [7.96, 2.68, 4.946], [10.084, 2.18, 3.958], [1.03, 6.89, 7.938], [0.934, 9.882, 5.329], [5.595, 5.486, 10.534], [2.159, 7.457, 1.014], [11.384, 9.681, 7.137], [2.518, 2.861, 8.017], [3.352, 0.542, 1.108], [0.372, 2.01, 6.87], [9.078, 5.068, 4.692], [1.76, 0.539, 5.031], [0.321, 1.911, 11.485], [7.211, 8.92, 9.747], [5.934, 11.553, 2.408], [4.442, 10.194, 1.832], [7.65, 9.093, 7.492], [3.104, 9.226, 3.636], [10.148, 0.084, 12.062], [1.348, 2.007, 1.522], [11.002, 12.173, 4.034], [7.062, 0.137, 10.12], [3.093, 5.334, 8.703], [3.992, 7.996, 9.096], [8.471, 8.353, 11.683], [9.546, 5.86, 6.582], [9.943, 6.557, 11.756], [1.143, 11.1, 6.882], [7.143, 11.199, 12.135], [9.396, 9.278, 8.835], [11.03, 10.267, 11.132], [5.605, 10.121, 9.732], [3.133, 11.698, 6.445], [9.079, 10.873, 7.538], [7.095, 6.807, 6.844], [4.519, 2.806, 9.329], [8.687, 4.892, 11.2], [3.146, 11.597, 3.341], [11.038, 3.371, 11.795]], "N": [[8.87, 1.158, 8.304], [0.078, 4.54, 7.332], [2.934, 1.995, 11.204], [3.624, 9.368, 11.31], [4.763, 12.03, 11.3], [0.986, 8.9, 11.52], [1.18, 0.954, 9.246], [2.077, 11.604, 11.354], [1.888, 10.134, 1.485], [11.249, 2.614, 8.912], [9.042, 0.396, 5.662], [8.666, 3.82, 8.944], [8.713, 6.818, 9.506], [6.81, 1.564, 0.054], [3.331, 11.15, 8.996], [11.258, 12.256, 7.637], [11.285, 7.954, 9.923], [10.175, 2.842, 6.472], [1.238, 3.9, 9.957], [2.553, 6.594, 10.844], [0.522, 10.45, 9.251], [10.956, 5.243, 9.807], [0.083, 6.341, 12.177]], "Si": [[6.802, 8.245, 6.618], [6.291, 3.161, 11.672], [10.381, 8.34, 4.624], [4.864, 6.608, 1.486], [1.773, 11.609, 9.635], [3.712, 7.059, 5.408], [7.189, 4.947, 0.628], [0.008, 2.067, 2.189], [9.555, 12.231, 7.241], [10.398, 7.087, 6.63], [11.464, 12.177, 2.615], [0.708, 3.254, 4.073], [8.73, 9.811, 3.836], [3.376, 4.9, 2.189], [4.046, 11.005, 7.387], [6.465, 9.245, 4.543], [5.792, 6.681, 11.456], [2.456, 1.849, 4.832], [7.663, 7.772, 10.568], [9.27, 2.033, 5.189], [1.45, 6.911, 4.82], [6.432, 5.427, 2.964], [4.115, 3.212, 10.733], [9.62, 11.941, 1.138], [12.033, 9.417, 10.453], [10.118, 9.632, 1.851], [5.249, 7.473, 3.608], [9.666, 2.681, 8.18], [1.241, 5.352, 3.085], [11.817, 3.351, 6.198], [3.193, 10.302, 2.62], [3.276, 2.839, 6.754], [11.778, 5.759, 1.488], [1.464, 7.292, 11.988], [10.096, 7.173, 2.504], [4.814, 4.06, 3.859], [4.293, 4.851, 6.043], [12.209, 10.782, 7.666], [4.35, 10.623, 10.324], [0.354, 8.953, 4.318], [9.923, 7.893, 8.785], [12.132, 1.305, 8.249], [6.223, 4.006, 7.081], [8.785, 3.571, 1.724], [7.856, 1.373, 1.54], [1.377, 2.222, 10.519], [4.779, 1.771, 4.124], [0.243, 10.083, 2.233], [3.29, 0.471, 11.909], [7.172, 1.062, 8.639], [6.507, 0.392, 3.22], [2.166, 10.003, 12.07], [8.724, 5.358, 3.267], [2.663, 4.994, 10.087], [11.181, 6.553, 10.949], [4.622, 8.928, 6.46], [0.298, 6.24, 6.806], [10.963, 3.587, 0.989], [5.395, 1.904, 6.391], [9.207, 5.18, 9.841], [7.725, 11.603, 4.998], [6.952, 3.345, 9.281], [12.053, 4.169, 9.044], [6.161, 12.041, 6.994], [3.903, 7.759, 10.577], [6.411, 0.085, 11.577]]}}, "run_times": ["melt and quenches on learned NEPs in LAMMPS, and an anneal on PET-MAD-S 1.6, 6 runs (126 to 131 atoms): 3,219 to 3,418 s each on 4 vCPUs (Intel Xeon).", "r²SCAN+rVV10 relaxation in VASP, 6 runs (126 to 131 atoms): 584 to 1,334 s each on 16 vCPUs (AMD EPYC, Intel Xeon).", "r²SCAN response to a field in VASP, 4 runs (126 to 131 atoms): 783 to 2,327 s each on 16 vCPUs (AMD EPYC, Intel Xeon).", "r²SCAN+rVV10 force constants in VASP, 4 runs (126 to 131 atoms): 811 to 1,405 s each on 16 vCPUs (AMD EPYC, Intel Xeon).", "r²SCAN+rVV10 elastic constants in VASP, 6 runs (126 to 131 atoms): 827 to 1,881 s each on 16 vCPUs (AMD EPYC, Intel Xeon).", "HSE06 levels in VASP, 4 runs (126 to 131 atoms): 114 to 197 s each on 16 vCPUs (AMD EPYC).", "r²SCAN optical spectrum in VASP, 4 runs (126 to 131 atoms): 450 to 728 s each on 16 vCPUs (AMD EPYC, Intel Xeon).", "r²SCAN response to a field in VASP (again, by damped steps, as the Born charges had missed their sum rule) (126 atoms): 7,366 s on 16 vCPUs (AMD EPYC)."]}